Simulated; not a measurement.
{"formula": "NbCrMnAl", "space_group": "F-43m", "property": "orbital make-up of the electronic states", "method": {"name": "r²SCAN, with Löwdin's projections of the states", "program": "our DFT code", "known_error": "In our tests on 61 crystals, our DFT code and VASP agreed within 0.05 eV on a centre and 1 point on a share nine times in ten, but another choice of orbitals often changes a share by 10 to 60% of itself, and typically moves a centre by 0.1 eV, or by 0.3 for an early metal's d and 0.7 for a metal's p."}, "notes": ["Our DFT code projects the states on free atoms' orbitals, made orthogonal by Löwdin's method, and our own script averages over energy, so counts and shares are approximate.", "A shell's centre is the mean energy of the middle 80% of its filled states, over all its element's atoms, and its marks are the means around their 10% and 90% points. Its count includes its share of the bonds, so a formally empty shell has one too.", "Energies are from the Fermi level, and states are counted down to −12 eV, or −17 for Nb 4d, Cr 3d and Al 3p. A shell may have gaps between its marks, so its centre is a mean and needn't be a level. Weight in a distant band can pull a mark far out, and the centre too.", "Densities of states are of both spins, and are converged to about 5%, except beside narrow peaks and in dips. Those at the Fermi level are averaged over about 0.1 eV, so beside a steep edge they take in its tail.", "The rest of the states lies in shells that aren't named, such as most elements' outer s, or in no orbital, as between the atoms. Most metals' empty p shells aren't projected on, so their neighbours' counts and shares take in part of that weight.", "The remaining notes are on the crystal's structure and ground state.", "r²SCAN puts the magnetic metals Cr, Fe and Co too low in energy beside many of their compounds, so one that has been made can seem unstable, most of all where that element is among its competing phases.", "r²SCAN can give a metal moments that are too large, or that the real one lacks, and can choose the wrong order."], "values": {"filled_shells": {"Nb 4d": {"electrons_per_atom": 4.4, "centre_eV": -2.51, "lower_mark_eV": -4.8, "upper_mark_eV": -1.1}, "Cr 3d": {"electrons_per_atom": 5.1, "centre_eV": -2.19, "lower_mark_eV": -4.0, "upper_mark_eV": -1.0}, "Mn 3d": {"electrons_per_atom": 5.9, "centre_eV": -1.72, "lower_mark_eV": -3.4, "upper_mark_eV": -0.6}, "Al 3p": {"electrons_per_atom": 2.5, "centre_eV": -3.02, "lower_mark_eV": -5.1, "upper_mark_eV": -1.0}}, "states_at_the_fermi_level_per_eV_per_atom": 0.024, "mean_states_per_eV_per_atom_in_ranges_from_the_fermi_level": {"−1.5 to 0 eV": 1.02, "−0.3 to 0 eV": 0.19, "0 to 0.3 eV": 0.037, "0 to 1.5 eV": 0.76}, "shares_at_the_fermi_level_percent": {"Mn 3d": 69, "Cr 3d": 12, "Nb 4d": 10, "Al 3p": 3, "the rest": 6}, "states_at_the_fermi_level_per_eV_per_atom_of_its_element": {"Nb 4d": 0.01, "Cr 3d": 0.012, "Mn 3d": 0.067, "Al 3p": 0.003}}, "structure": {"cell": {"a": 6.061}, "sites": [["Nb", "4a", 0, 0, 0], ["Cr", "4c", 0.25, 0.25, 0.25], ["Mn", "4d", 0.75, 0.75, 0.75], ["Al", "4b", 0.5, 0.5, 0.5]], "relaxed_in": "r²SCAN", "starting_structure": "a calculated one from the Open Quantum Materials Database"}, "ground_state": {"method": "r²SCAN", "program": "our DFT code", "energy_above_hull_meV_per_atom": 37, "magnetic_order": "ferrimagnetic"}, "notes_on_the_results": {"notes": ["Within 1.5 eV of the Fermi level the density of states, per eV and atom and averaged over about 0.1 eV, is highest (2.05) at −1.35 eV. It stays above half of that from −2.08 to −0.83 eV, which reaches beyond those 1.5 eV. Within 1.5 eV of the Fermi level it is lowest (0.013) at +0.05 eV."]}, "run_times": {"this_property": ["Our DFT code, r²SCAN single point with density of states (4 atoms, 9×9×9 k-mesh, 19×19×19 k-mesh for the density of states, spin-polarised): 48 s on 4 vCPUs (AMD EPYC)."]}}